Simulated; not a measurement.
{"formula": "Ni2Si", "space_group": "P4/nmm", "property": "orbital make-up of the electronic states", "method": {"name": "r²SCAN, with Löwdin's projections of the states", "program": "our DFT code", "known_error": "In our tests on 61 crystals, our DFT code and VASP agreed within 0.05 eV on a centre and 1 point on a share nine times in ten, but another choice of orbitals often changes a share by 10 to 60% of itself, and typically moves a centre by 0.1 eV, or by 0.3 for an early metal's d and 0.7 for a metal's p."}, "notes": ["Our DFT code projects the states on free atoms' orbitals, made orthogonal by Löwdin's method, and our own script averages over energy, so counts and shares are approximate.", "A shell's centre is the mean energy of the middle 80% of its filled states, over all its element's atoms, and its marks are the means around their 10% and 90% points. Its count includes its share of the bonds, so a formally empty shell has one too.", "Energies are from the Fermi level, and states are counted down to −12 eV, or −17 for Si 3p. A shell may have gaps between its marks, so its centre is a mean and needn't be a level. Weight in a distant band can pull a mark far out, and the centre too.", "Densities of states are of both spins, and are converged to about 5%, except beside narrow peaks and in dips. Those at the Fermi level are averaged over about 0.1 eV, so beside a steep edge they take in its tail.", "The rest of the states lies in shells that aren't named, such as most elements' outer s, or in no orbital, as between the atoms. Most metals' empty p shells aren't projected on, so their neighbours' counts and shares take in part of that weight."], "values": {"filled_shells": {"Ni 3d": {"electrons_per_atom": 8.9, "centre_eV": -2.69, "lower_mark_eV": -4.7, "upper_mark_eV": -1.4}, "Si 3p": {"electrons_per_atom": 3.1, "centre_eV": -4.94, "lower_mark_eV": -7.6, "upper_mark_eV": -2.1}}, "states_at_the_fermi_level_per_eV_per_atom": 0.17, "mean_states_per_eV_per_atom_in_ranges_from_the_fermi_level": {"−1.5 to 0 eV": 0.59, "−0.3 to 0 eV": 0.11, "0 to 0.3 eV": 0.35, "0 to 1.5 eV": 0.46}, "shares_at_the_fermi_level_percent": {"Ni 3d": 61, "Si 3p": 27, "the rest": 11}, "states_at_the_fermi_level_per_eV_per_atom_of_its_element": {"Ni 3d": 0.15, "Si 3p": 0.14}}, "structure": {"origin_choice": 2, "cell": {"a": 3.404, "c": 5.818}, "sites": [["Ni", "2a", 0.75, 0.25, 0], ["Ni", "2c", 0.25, 0.25, 0.3596], ["Si", "2c", 0.25, 0.25, 0.7395]], "relaxed_in": "r²SCAN", "starting_structure": "a calculated one from the Alexandria database"}, "ground_state": {"method": "r²SCAN", "program": "our DFT code", "energy_above_hull_meV_per_atom": 63, "magnetic_order": "none"}, "notes_on_the_results": {"notes": ["Within 1.5 eV of the Fermi level the density of states, per eV and atom and averaged over about 0.1 eV, is highest (2.62) at the lower end of that range. Within 1.5 eV of the Fermi level it is lowest (0.089) at −0.25 eV.", "The remaining notes are on the crystal's structure and ground state.", "The crystal lies 63 meV per atom above another structure of this formula, a measured one (COD 2310985) in space group Pnma."]}, "run_times": {"this_property": ["Our DFT code, r²SCAN single point with density of states (6 atoms, 600 k-points, 4,332-point k-mesh for the density of states): 27 s on 4 vCPUs (AMD EPYC)."]}}